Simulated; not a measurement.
{"formula": "Sc4Mg3Hf", "space_group": "P4/mmm", "property": "magnetic ground state among collinear orders", "method": {"name": "r²SCAN", "program": "dft", "known_error": "On metals with no moment on V to Ni or in an f shell in our tests, it told rightly whether a magnet has a net moment or is an antiferromagnet in 4 of 7, gave moments to 7 of 18 that have no magnetic order, and made weak magnets' moments several times too large. Its competing phases and elements may have used any of our builds. Put on one zero, their energies agreed within 0.13 meV per atom in nine of ten, but about one magnetic run in fifty ended in another state."}, "notes": ["The values leave out spin–orbit coupling."], "structure": {"cell": {"a": 3.251, "c": 17.72}, "sites": [["Sc", "2g", 0, 0, 0.1251], ["Sc", "2g", 0, 0, 0.3784], ["Mg", "1c", 0.5, 0.5, 0], ["Mg", "2h", 0.5, 0.5, 0.2493], ["Hf", "1d", 0.5, 0.5, 0.5]], "relaxed_in": "r²SCAN", "starting_structure": "a calculated one from the Alexandria database"}, "values": {"magnetic_order": "none", "kind_of_order_is_decided_in_this_method": true, "net_moment_μB_per_formula_unit": 0.0}, "ground_state": {"method": "r²SCAN", "program": "dft", "energy_above_hull_meV_per_atom": 17}, "notes_on_the_results": {"notes": ["No lower state came from starting with parallel or opposed spins. The first, coarse run had moments, which died in the relaxation."]}}